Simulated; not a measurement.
{"formula": "KTl2PaF8", "space_group": "I-4m2", "property": "band gap", "method": {"name": "HSE06, without phonons or spin–orbit coupling, but for the values that name the coupling", "program": "dft", "known_error": "In our three tests on gaps that end in an empty f level, HSE06 without spin–orbit coupling lay 0 to 1.1 eV above the measured optical gap."}, "notes": ["The change that spin–orbit coupling makes to the gap is from HSE06 made self-consistent with it.", "In our tests on five halides of Tl or Pb, HSE06's gap with the coupling was 0.4 to 1.0 eV narrower than the measured one.", "Coordinates of k are in the reciprocal axes of the conventional cell.", "The remaining notes are on the crystal's structure and ground state.", "Few compounds of Pa have been made, so a missing competing phase is likelier than usual."], "values": {"band_gap_eV": 4.56, "gap_type": "indirect", "valence_top_at": "zone-boundary point k = (0.5, 0.5, 0.5)", "conduction_bottom_at": "Γ", "least_direct_gap_eV": 4.6, "least_direct_gap_at": "zone-boundary point k = (0.5, 0.5, 0.5)", "band_gap_with_spin_orbit_eV": 4.34, "least_direct_gap_with_spin_orbit_eV": 4.39}, "structure": {"cell": {"a": 6.147, "c": 11.868}, "sites": [["K", "2a", 0, 0, 0], ["Tl", "2b", 0, 0, 0.5], ["Tl", "2c", 0, 0.5, 0.25], ["Pa", "2d", 0, 0.5, 0.75], ["F", "16j", 0.2054, 0.2893, 0.8581]], "relaxed_in": "r²SCAN", "starting_structure": "a calculated one from the Alexandria database"}, "ground_state": {"method": "r²SCAN", "program": "dft", "energy_above_hull_meV_per_atom": 6, "band_gap_eV": 3.52, "band_gap_with_spin_orbit_eV": 3.26, "magnetic_order": "none"}, "run_times": {"this_property": ["HSE06 single point with band energies, 2 runs (12 atoms): 27 s (16 k-points, bands at 1 k-point) and 41 s (3×3×3 k-mesh, bands at 4 k-points) on 16 vCPUs (Intel Xeon).", "HSE06+SOC single point with band energies (12 atoms, 16 k-points, bands at 1 k-point): 53 s on 16 vCPUs (AMD EPYC).", "Together these used 32 vCPU-minutes."]}}